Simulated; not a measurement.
{"formula": "Tm3PbC", "space_group": "Pm-3m", "property": "phonon spectrum", "method": {"name": "harmonic phonons by finite displacements in r²SCAN", "program": "Our DFT code for the forces and phonopy 4.13 for the interpolation, with our own scripts for the force constants and sums", "known_error": "In our tests on crystals that r²SCAN makes metals without moments, the entropy at 298 K was typically 2% from the measured one and at worst 13% too low (13 crystals), the highest optical frequency at Γ, without any longitudinal shift, typically 4% and at worst 14% (14), and the zone's boundary wasn't tested."}, "notes": ["The force constants are from frozen waves at 6 distinct wavevectors, on a superlattice that is at least 16 Å across.", "The electrons are smeared by 0.15 eV, which weakens any anomaly that comes from the Fermi surface.", "The sums over the modes are given whether or not the crystal survives to each temperature, and leave out anharmonicity, thermal expansion and the electrons' part.", "The sums also lack the part of the 4f electrons that are held in the core.", "The k-points can move a metal's low modes far: in our tests a denser mesh raised one by half in one metal, and made a large imaginary one real in another.", "An instability that the Fermi surface causes between the calculated wavevectors could be missed, as could a weak one to a uniform strain.", "The Debye temperature is that of a Debye spectrum with the same mean frequency, and can lie far from the usual one, which rests on the sound waves.", "The dispersion's lines are in the reciprocal axes of the conventional cell, and run from Γ up to the wave that doubles the primitive cell. A point with * is interpolated, which is least sure for the lowest branches, and can make a real mode imaginary.", "The vibrations are calculated without spin–orbit coupling, which can shift them with such heavy atoms.", "Our tests of these vibrations against measurement had no crystal with a partly filled 4f shell in the core.", "The remaining notes are on the crystal's structure and ground state.", "Tm is calculated as trivalent, with its 4f electrons held in the core, so their moment and levels are left out. Its PAW file is pslibrary's, regenerated with an added f projector that was set by agreement with VASP.", "The ground state's values with spin–orbit coupling are our DFT code's without it, plus the changes that VASP finds in r²SCAN, since our DFT code can't add it with our PAW files that hold 4f electrons in the core."], "values": {"has_imaginary_modes": false, "highest_frequency_cm-1": 530, "optical_frequencies_at_gamma_cm-1": [83, 83, 83, 103, 103, 103, 145, 145, 145, 425, 425, 425], "frequencies_at_zone_boundary_cm-1": {"M": [36, 69, 69, 78, 88, 88, 101, 101, 103, 120, 135, 177, 425, 506, 506], "R": [53, 53, 53, 75, 75, 75, 122, 122, 122, 140, 140, 194, 501, 501, 501], "X": [69, 69, 69, 69, 77, 82, 95, 99, 99, 138, 138, 154, 414, 414, 530]}, "dispersion_cm-1": {"(ζ, 0, 0)": {"ζ = 0": [0, 0, 0, 83, 83, 83, 103, 103, 103, 145, 145, 145, 425, 425, 425], "ζ = 1/8*": [20, 20, 35, 83, 83, 85, 100, 102, 102, 144, 144, 146, 424, 424, 439], "ζ = 1/4*": [39, 39, 62, 82, 82, 90, 91, 100, 100, 142, 142, 149, 420, 420, 474], "ζ = 3/8*": [56, 56, 77, 78, 78, 81, 94, 99, 99, 139, 139, 152, 416, 416, 513], "ζ = 1/2": [69, 69, 69, 69, 77, 82, 95, 99, 99, 138, 138, 154, 414, 414, 530]}, "(ζ, ζ, 0)": {"ζ = 0": [0, 0, 0, 83, 83, 83, 103, 103, 103, 145, 145, 145, 425, 425, 425], "ζ = 1/8*": [28, 31, 47, 84, 84, 85, 97, 101, 102, 143, 143, 148, 423, 433, 441], "ζ = 1/4": [51, 54, 76, 78, 82, 84, 93, 96, 105, 137, 138, 157, 424, 457, 473], "ζ = 3/8*": [47, 68, 71, 72, 86, 90, 95, 99, 106, 127, 136, 170, 425, 490, 498], "ζ = 1/2": [36, 69, 69, 78, 88, 88, 101, 101, 103, 120, 135, 177, 425, 506, 506]}, "(ζ, ζ, ζ)": {"ζ = 0": [0, 0, 0, 83, 83, 83, 103, 103, 103, 145, 145, 145, 425, 425, 425], "ζ = 1/8*": [36, 36, 56, 83, 83, 87, 95, 101, 101, 142, 142, 150, 432, 432, 443], "ζ = 1/4*": [57, 57, 75, 75, 77, 80, 102, 107, 107, 137, 137, 165, 460, 460, 473], "ζ = 3/8*": [55, 55, 60, 74, 74, 78, 118, 118, 118, 138, 138, 185, 490, 490, 492], "ζ = 1/2": [53, 53, 53, 75, 75, 75, 122, 122, 122, 140, 140, 194, 501, 501, 501]}}, "density_of_states": {"bin_width_cm-1": 40, "percent_of_modes": [1, 29, 29, 16, 4, 0, 0, 0, 0, 0, 6, 6, 8, 0]}, "mean_frequency_cm-1": 171, "mean_frequency_by_element_cm-1": {"Tm": 105, "Pb": 77, "C": 461}, "debye_temperature_of_the_mean_frequency_K": 328, "widest_gap_cm-1": 220, "branch_groups": [{"branches": 12, "range_cm-1": [0, 194], "kinetic_energy_percent": {"Tm": 75, "Pb": 25}}, {"branches": 3, "range_cm-1": [414, 530], "kinetic_energy_percent": {"C": 99}}], "zero_point_energy_meV_per_atom": 31.8, "vibrational_free_energy_meV_per_atom": {"50 K": 31, "100 K": 25, "200 K": 0, "298 K": -34, "600 K": -183, "1000 K": -439}, "vibrational_entropy_J_per_K_mol_atoms": {"50 K": 6.3, "100 K": 16.2, "200 K": 29.6, "298 K": 38.4, "600 K": 55.0, "1000 K": 67.6}, "isochoric_heat_capacity_J_per_K_mol_atoms": {"50 K": 11.1, "100 K": 17.1, "200 K": 21.2, "298 K": 22.9, "600 K": 24.4, "1000 K": 24.7}, "isochoric_specific_heat_at_298_K_J_per_g_K": 0.158, "mean_on_site_force_constant_N_per_m": {"Tm": 128, "Pb": 76, "C": 152}, "rms_displacement_along_one_axis_at_298_K_Å": {"Tm": 0.079, "Pb": 0.083, "C": 0.071}, "rms_displacement_along_one_axis_at_0_K_Å": {"Tm": 0.033, "Pb": 0.033, "C": 0.056}}, "structure": {"cell": {"a": 4.803}, "sites": [["Tm", "3c", 0, 0.5, 0.5], ["Pb", "1a", 0, 0, 0], ["C", "1b", 0.5, 0.5, 0.5]], "relaxed_in": "r²SCAN", "starting_structure": "a calculated one from the Materials Project"}, "ground_state": {"method": "r²SCAN", "program": "our DFT code", "energy_above_hull_meV_per_atom": 0, "magnetic_order_without_4f_moments": "none"}, "notes_on_the_results": {"notes": ["The zone's boundary is listed only where a wave doubles the cell. The softest mode there has 100% of its kinetic energy on Tm. Tm moves furthest."]}, "run_times": {"this_property": ["Our DFT code, r²SCAN single point (5 atoms, 864 k-points): 13 s on 4 vCPUs (Intel Xeon).", "Our DFT code, r²SCAN single point, 15 runs: from 19 s (10 atoms, 432 k-points) to 2.6 min (20 atoms, 216 k-points) on 16 vCPUs, summing to 17 min.", "phonopy, phonon spectrum and thermal properties from given force constants (5 atoms): 2 s on 4 vCPUs (AMD EPYC).", "phonopy, phonon density of states from given force constants (5 atoms): 2 s on 4 vCPUs (AMD EPYC).", "phonopy, phonon dispersion from given force constants (5 atoms): 1 s on 4 vCPUs (AMD EPYC).", "Together these used 4.7 vCPU-hours."]}}